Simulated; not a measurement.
{"formula": "BaLaAlO4", "space_group": "P2_1/m", "property": "band gap", "method": {"name": "HSE06, without phonons or spin–orbit coupling, but for the values that name the coupling", "program": "dft", "known_error": "In our tests on crystals other than halides to which it gave 4 to 6 eV, HSE06 missed 14 measured band gaps by 0.4 eV on average, nearly always too narrow, and 28 edges of absorption by as much, either way."}, "notes": ["Coordinates of k are in the reciprocal axes of the conventional cell."], "values": {"band_gap_eV": 5.45, "gap_type": "indirect", "valence_top_at": "Γ", "conduction_bottom_at": "zone-boundary point k = (0.5, 0, 0)", "least_direct_gap_eV": 5.52, "least_direct_gap_at": "Γ", "band_gap_with_spin_orbit_eV": 5.46}, "structure": {"cell": {"a": 5.806, "b": 5.826, "c": 7.247, "beta": 108.35}, "sites": [["Ba", "2e", 0.2023, 0.25, 0.4266], ["La", "2e", 0.291, 0.25, 0.9592], ["Al", "2e", 0.7421, 0.25, 0.8152], ["O", "2e", 0.9339, 0.25, 0.6695], ["O", "2e", 0.9304, 0.25, 0.0592], ["O", "4f", 0.4603, 0.5168, 0.2199]], "relaxed_in": "r²SCAN", "starting_structure": "a calculated one from the Alexandria database"}, "ground_state": {"method": "r²SCAN", "program": "dft", "energy_above_hull_meV_per_atom": 96, "band_gap_eV": 4.52, "magnetic_order": "none"}, "notes_on_the_results": {"notes": ["The gap with spin–orbit coupling is HSE06's, plus the 0.01 eV that the coupling adds to the gap in r²SCAN on this structure.", "The remaining notes are on the crystal's structure and ground state.", "The crystal lies 96 meV per atom above another structure of this formula, one from the Materials Project in space group P2_12_12_1."]}, "run_times": {"this_property": ["HSE06 single point with band energies (14 atoms, 24 k-points, bands at 5 k-points): 13 s on 16 vCPUs (AMD EPYC).", "r²SCAN+SOC single point with band energies (14 atoms, 40 k-points, with a search for the band edges over many further k-points): 15 s on 16 vCPUs (AMD EPYC).", "Together these used 7.5 vCPU-minutes.", "Of these, the runs added for a study of the band edges with spin–orbit coupling (methods run: r²SCAN+SOC) used 4.0 vCPU-minutes.", "A calculation may also rest on runs that weren't added for it."]}}